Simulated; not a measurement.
{"formula": "C16H24B2P2", "space_group": "P-1", "property": "Bader charges", "method": {"name": "r²SCAN+rVV10, with Bader's analysis of the density", "program": "our DFT code", "known_error": "In our tests on over 100 crystals, our DFT code's and VASP's mean charges of an element differed by 0.01 e in the median, and by about 0.3 e at most, in perchlorates, where our DFT code's match a calculation with all the electrons."}, "notes": ["Sites are numbered by element in the order of the structure's list, and are given only where an element's atoms differ by 0.05 e or more.", "A Bader charge is not an oxidation state: in a salt it's usually smaller, and in an alloy it also counts how the atoms share the space.", "Our own script averages the atoms' charges, and gives any maximum of the density on a bond between two like atoms of a non-metal or metalloid to those atoms.", "The remaining notes are on the crystal's structure and ground state.", "In a crystal of molecules, the gap in r²SCAN+rVV10 was typically 35 to 45% narrower than by G₀W₀ in our tests."], "values": {"mean_charges_e": {"C": -0.26, "H": -0.11, "B": 1.72, "P": 1.66}, "charges_of_unlike_sites_e": {"C1": -0.04, "C2": -0.03, "C3": -0.04, "C4": -0.04, "C5": -0.69, "C6": -0.03, "C7": -0.63, "C8": -0.62, "H1": 0.05, "H2": 0.07, "H3": 0.07, "H4": 0.05, "H5": 0.07, "H6": 0.05, "H7": -0.61, "H8": -0.61, "H9": 0.07, "H10": 0.08, "H11": -0.6, "H12": 0.04}, "mean_basin_volumes_Å3": {"C": 11.3, "H": 7.9, "B": 4.0, "P": 10.5}}, "structure": {"cell": {"a": 6.721, "b": 7.544, "c": 8.929, "alpha": 99.14, "beta": 109.85, "gamma": 99.81}, "sites": [["C", "2i", 0.0477, 0.25, 0.3777], ["C", "2i", 0.0646, 0.1242, 0.2533], ["C", "2i", 0.0866, 0.0451, 0.8165], ["C", "2i", 0.1206, 0.7939, 0.5671], ["C", "2i", 0.2558, 0.09, 0.761], ["C", "2i", 0.272, 0.9634, 0.636], ["C", "2i", 0.2863, 0.4836, 0.8366], ["C", "2i", 0.4253, 0.677, 0.9351], ["H", "2i", 0.0695, 0.143, 0.9116], ["H", "2i", 0.1353, 0.6987, 0.469], ["H", "2i", 0.1679, 0.3812, 0.4306], ["H", "2i", 0.1981, 0.1578, 0.2126], ["H", "2i", 0.1534, 0.4408, 0.8773], ["H", "2i", 0.2126, 0.4859, 0.7077], ["H", "2i", 0.2194, 0.494, 0.1714], ["H", "2i", 0.2522, 0.7676, 0.2429], ["H", "2i", 0.3233, 0.7766, 0.9218], ["H", "2i", 0.4018, -0.0015, 0.5918], ["H", "2i", 0.4435, 0.637, 0.3924], ["H", "2i", 0.4471, 0.2781, 0.1102], ["B", "2i", 0.3431, 0.6418, 0.2521], ["P", "2i", 0.449, 0.312, 0.8464]], "relaxed_in": "r²SCAN+rVV10", "starting_structure": "a measured one from the Crystallography Open Database"}, "ground_state": {"method": "r²SCAN+rVV10", "program": "our DFT code", "energy_above_hull_meV_per_atom": 151, "magnetic_order": "none"}, "notes_on_the_results": {"notes": ["The basins leave out 2% of the cell, where the density is under 0.001 electrons per bohr³."]}, "run_times": {"this_property": ["Our DFT code, r²SCAN+rVV10 single point with Bader charges (44 atoms, 112 k-points): 21 s on 16 vCPUs (AMD EPYC)."]}}